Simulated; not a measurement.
{"formula": "RbInVBr6", "space_group": "P-31c", "property": "orbital make-up of the electronic states", "method": {"name": "r²SCAN+U+rVV10 (U = 1 eV on V), with Löwdin's projections of the states", "program": "our DFT code", "known_error": "In our tests on eleven compounds of Cr to Ni, VASP's U, which acts on other orbitals than our DFT code's, gave the d states 1 to 9 points more of the valence edge, in one made the lowest empty state another band's, and moved the d states' centre up by up to 0.4 eV and the anion's p down by up to 0.6 in the five where those were compared, while another choice of orbitals often changes a share by 10 to 60% of itself."}, "notes": ["Our DFT code projects the states on free atoms' orbitals, made orthogonal by Löwdin's method, and our own script averages over energy, so counts and shares are approximate.", "A shell's centre is the mean energy of the middle 80% of its filled states, over all its element's atoms, and its marks are the means around their 10% and 90% points. Its count includes its share of the bonds, so a formally empty shell has one too.", "Energies are from the valence-band top, and states are counted down to −17 eV. A shell may have gaps between its marks, so its centre is a mean and needn't be a level. Weight in a distant band can pull a mark far out, and the centre too.", "The U lowers the filled states of the shell that it acts on and raises the empty ones, so these figures depend on its size.", "The shares of the highest filled and the lowest empty state are means over any states that are degenerate with them. Those within 0.3 eV can differ, since a flatter band nearby can outweigh that state.", "The rest of the states lies in shells that aren't named, such as most elements' outer s, or in no orbital, as between the atoms. Most metals' empty p shells aren't projected on, so their neighbours' counts and shares take in part of that weight.", "These states are calculated without spin–orbit coupling, which would split Br 4p, In 5p and Rb 4p.", "The remaining notes are on the crystal's structure and ground state.", "In our tests on five chlorides and bromides, the gap in r²SCAN with a U was up to 1.5 eV too narrow.", "r²SCAN+U+rVV10 can choose the wrong magnetic order, or give one to a crystal that really has none."], "values": {"filled_shells": {"Rb 4p": {"electrons_per_atom": 6.0, "centre_eV": -10.52, "lower_mark_eV": -10.6, "upper_mark_eV": -10.5}, "In 5s": {"electrons_per_atom": 0.9, "centre_eV": -6.79, "lower_mark_eV": -14.4, "upper_mark_eV": -5.0}, "In 5p": {"electrons_per_atom": 1.5, "centre_eV": null, "lower_mark_eV": null, "upper_mark_eV": -3.3}, "V 3d": {"electrons_per_atom": 3.6, "centre_eV": -0.76, "lower_mark_eV": -3.3, "upper_mark_eV": 0.0}, "Br 4p": {"electrons_per_atom": 5.5, "centre_eV": -2.74, "lower_mark_eV": -4.4, "upper_mark_eV": -1.7}}, "shares_within_0.3_eV_of_the_valence_band_top_percent": {"V 3d": 83, "Br 4p": 15, "In 5s": 1, "the rest": 1}, "shares_within_0.3_eV_of_the_conduction_band_bottom_percent": {"In 5s": 46, "Br 4p": 39, "V 3d": 4, "the rest": 10}, "shares_of_the_highest_filled_state_percent": {"V 3d": 82, "Br 4p": 16, "In 5p": 1, "the rest": 1}, "shares_of_the_lowest_empty_state_percent": {"In 5s": 39, "Br 4p": 31, "V 3d": 4, "the rest": 26}}, "structure": {"cell": {"a": 6.859, "c": 15.122}, "sites": [["Rb", "2b", 0, 0, 0], ["In", "2c", "1/3", "2/3", 0.25], ["V", "2d", "2/3", "1/3", 0.25], ["Br", "12i", 0.0055, 0.3676, 0.6491]], "relaxed_in": "r²SCAN+U+rVV10 (U = 1 eV on V)", "starting_structure": "a calculated one from the Alexandria database"}, "ground_state": {"method": "r²SCAN+U+rVV10", "program": "our DFT code", "energy_above_hull_meV_per_atom": 25, "magnetic_order": "antiferromagnetic"}, "notes_on_the_results": {"notes": ["Part of In 5p lies far down, among the s bands, which pull its lower mark down to −15.1 eV, and can pull its centre too, which comes out at −7.62 eV, so neither is given as a value.", "The highest energy at which Rb 4p holds most of the states is −10.46 eV, and the next band begins 4.25 eV above that."]}, "run_times": {"this_property": ["Our DFT code, r²SCAN+U+rVV10 single point with density of states (36 atoms, 36 k-points, 160-point k-mesh for the density of states, spin-polarised): 3.7 min on 16 vCPUs (Intel Xeon)."]}}